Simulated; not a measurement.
{"formula": "Pr2(CO3)3", "space_group": "I2_13", "property": "Bader charges", "method": {"name": "r²SCAN, with Bader's analysis of the density", "program": "our DFT code", "known_error": "In our tests on ten compounds of lanthanides with 4f in the core, our DFT code's charge on the lanthanide was 0.03 to 0.08 e higher than VASP's, and no other element's differed by more."}, "notes": ["A Bader charge is not an oxidation state: in a salt it's usually smaller, and in an alloy it also counts how the atoms share the space.", "Our own script averages the atoms' charges, and gives any maximum of the density on a bond between two like atoms of a non-metal or metalloid to those atoms.", "The remaining notes are on the crystal's structure and ground state.", "Pr is calculated as trivalent, with its 4f electrons held in the core, so their moment and levels are left out. Its PAW file is pslibrary's, regenerated with an added f projector that was set by agreement with VASP.", "Pr's filled 4f level can really lie above the anions' bands, and narrow the gap greatly.", "The gap in r²SCAN is usually too narrow, unless a real 4f level lies inside it."], "values": {"mean_charges_e": {"Pr": 2.36, "C": 2.38, "O": -1.32}, "mean_basin_volumes_Å3": {"Pr": 17.1, "C": 3.3, "O": 15.9}}, "structure": {"cell": {"a": 9.459}, "sites": [["Pr", "8a", 0.0257, 0.0257, 0.0257], ["C", "12b", 0.3316, 0, 0.25], ["O", "12b", 0.468, 0, 0.25], ["O", "24c", 0.0067, 0.3681, 0.2664]], "relaxed_in": "r²SCAN", "starting_structure": "a guess, made by putting other elements into another crystal's structure, and relaxing or resizing it with learned potentials"}, "ground_state": {"method": "r²SCAN", "program": "our DFT code", "energy_above_hull_meV_per_atom": 0, "magnetic_order_without_4f_moments": "none"}, "notes_on_the_results": {"notes": ["The basins leave out 12% of the cell, where the density is under 0.001 electrons per bohr³."]}, "run_times": {"this_property": ["Our DFT code, r²SCAN single point with Bader charges (28 atoms, 5×5×5 k-mesh): 48 s on 4 vCPUs (Intel Xeon)."]}}